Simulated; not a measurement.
{"formula": "V5Mo4Ru", "space_group": "P4/mmm", "property": "relaxed structure and formation energy", "method": {"name": "r²SCAN", "program": "dft", "known_error": "On alloys and other crystals with few anions or none in our tests, it missed measured formation enthalpies by 0.05 eV per atom and volumes by 1.5% on average. Its competing phases and elements may have used any of our builds. Put on one zero, their energies agreed within 0.13 meV per atom in nine of ten, but about one magnetic run in fifty ended in another state."}, "notes": ["A learned potential took the relaxation's first steps, and DFT finished it. No distortion of lower symmetry was looked for, except any that an order of spins or orbitals brings, so the crystal may be unstable against one.", "The hull is built from a list of measured and predicted phases of these elements, in the same method. Most of those were relaxed by a learned potential and then loosely by DFT, which in a few left the potential's cell as it was.", "In our tests the cohesive energies of 22 transition metals missed by 0.4 eV per atom on average, and a compound carries its elements' errors in proportion.", "The states at the Fermi level are averaged over about 0.1 eV.", "A label such as V1 counts that element's sites, in the structure's order.", "The formation energy is relative to bcc V, bcc Mo and hcp Ru.", "Our list of phases has no other structure of this formula, so none was compared."], "structure": {"cell": {"a": 3.04, "c": 15.257}, "sites": [["V", "1a", 0, 0, 0], ["V", "2g", 0, 0, 0.2021], ["V", "2g", 0, 0, 0.4008], ["Mo", "2h", 0.5, 0.5, 0.1005], ["Mo", "2h", 0.5, 0.5, 0.3022], ["Ru", "1d", 0.5, 0.5, 0.5]], "relaxed_in": "r²SCAN", "before_relaxation": {"source": "a calculated one from the Alexandria database", "space_group": "P4/mmm", "cell": {"a": 3.059, "c": 15.34}, "sites": [["V", "1a", 0, 0, 0], ["V", "2g", 0, 0, 0.2019], ["V", "2g", 0, 0, 0.4004], ["Mo", "2h", 0.5, 0.5, 0.1005], ["Mo", "2h", 0.5, 0.5, 0.3021], ["Ru", "1d", 0.5, 0.5, 0.5]]}}, "values": {"formation_energy_eV_per_atom": -0.197, "energy_above_hull_meV_per_atom": 22, "cohesive_energy_eV_per_atom": 5.41, "band_gap_eV": 0.0, "states_at_fermi_level_per_eV_per_atom": 0.55, "unenhanced_sommerfeld_coefficient_mJ_per_K2_per_mol_of_atoms": 1.3, "density_g_per_cm3": 8.71, "volume_Å3_per_atom": 14.1, "magnetic_order": "none", "dimensions_of_bonding": 3, "is_polar": false, "nearest_neighbours_Å": {"V–Mo": 2.62, "V–Ru": 2.63}, "neighbours": {"V1": "8 Mo at 2.64 Å and 6 V (4 at 3.04 and 2 at 3.08 Å)", "V2": "8 Mo (4 at 2.64 and 4 at 2.65 Å) and 6 V (1 at 3.03, 4 at 3.04 and 1 at 3.08 Å)", "V3": "4 Mo at 2.62 Å, 4 Ru at 2.63 Å and 6 V (2 at 3.03 and 4 at 3.04 Å)", "Mo1": "8 V (4 at 2.64 and 4 at 2.65 Å) and 6 Mo (4 at 3.04, 1 at 3.07 and 1 at 3.08 Å)", "Mo2": "8 V (4 at 2.62 and 4 at 2.64 Å), 1 Ru at 3.02 Å and 5 Mo (4 at 3.04 and 1 at 3.08 Å)", "Ru": "8 V at 2.63 Å, 2 Mo at 3.02 Å and 4 Ru at 3.04 Å"}, "lowest_mixture_of_other_formulas": [{"formula": "V6Mo5Ru", "space_group": "Immm", "share_of_atoms": 0.6, "formation_energy_eV_per_atom": -0.206, "structure_is_from": "Alexandria"}, {"formula": "V4Mo3Ru", "space_group": "P4/mmm", "share_of_atoms": 0.4, "formation_energy_eV_per_atom": -0.238, "structure_is_by_analogy": true}], "energy_above_that_mixture_meV_per_atom": 22}, "notes_on_the_results": {"notes": ["No lower state came from starting with parallel or opposed spins."]}, "run_times": {"relaxation_and_ground_state": ["The learned potential PET-OMat, first guess at the structure, which DFT may not use (10 atoms): 11 s on 4 vCPUs (AMD EPYC).", "r²SCAN single point, 17 runs: from 5 s (10 atoms, 256 k-points, light settings) to 45 s (20 atoms, 128 k-points, spin-polarised, light settings) on 4 vCPUs, summing to 5.8 min.", "r²SCAN single point (20 atoms, 128 k-points, spin-polarised, light settings): 16 s on 16 vCPUs (AMD EPYC).", "r²SCAN relaxation (10 atoms, 288 k-points, 5 steps): 25 s on 4 vCPUs (AMD EPYC).", "r²SCAN single point with band energies (10 atoms, 324 k-points, bands at 162 k-points): 10 s on 16 vCPUs (AMD EPYC).", "Together these used 33 vCPU-minutes."]}}